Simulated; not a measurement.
{"formula": "Mg3CrN3", "space_group": "Cmcm", "property": "infrared spectrum", "method": {"name": "r²SCAN, from the harmonic vibrations at Γ and the Born charges, with those charges from Berry phases, and with the electronic permittivity in PBEsol+U (U = 2.8 eV on Cr)", "program": "dft", "known_error": "In our tests of r²SCAN on 200 measured infrared and Raman lines of 41 crystals, half of the frequencies were within 1.6% and nine in ten within 7%, soft ones worst, but no intensity was compared with a measurement; none of those tests was on a magnet."}, "notes": ["By symmetry, the optical modes are 7Ag + 7B1g + 2B2g + 5B3g, seen in Raman spectra alone; 4B1u + 6B2u + 6B3u, seen in infrared spectra alone; and 2Au, seen in neither.", "Only a few kinds of bond are examined in naming a mode's motion, so it may also stretch others.", "The lines are at their harmonic, transverse frequencies, and a negative one is imaginary. Stability away from Γ wasn't calculated. Intensities are areas, averaged over directions and for a mole of the formula as it's written. A relative one has the largest as 100, and is null where symmetry forbids the line. Brackets give the direction of the field that is absorbed. Only the main shares of the kinetic energy are given.", "The remaining notes are on the crystal's structure and ground state.", "r²SCAN can choose the wrong magnetic order, or give one to a crystal that really has none."], "caution": "Some of these results are doubtful; see the notes after them.", "structure": {"cell": {"a": 7.782, "b": 9.558, "c": 4.365}, "sites": [["Mg", "4c", 0, 0.1046, 0.25], ["Mg", "8g", 0.2251, 0.387, 0.25], ["Cr", "4c", 0, 0.6875, 0.25], ["N", "4c", 0, 0.8793, 0.25], ["N", "8g", 0.2066, 0.6167, 0.25]], "relaxed_in": "r²SCAN", "starting_structure": "a guess, made by putting other elements into another crystal's structure, and relaxing or resizing it with learned potentials"}, "values": {"infrared_active_lines": 16, "strongest_line_cm-1": null, "as_calculated_for_the_unstable_structure": {"strongest_line_cm-1": 489, "its_intensity_km_per_mol": 1708, "total_intensity_km_per_mol": 8176, "highest_polar_longitudinal_frequency_cm-1": 905, "lines": [{"frequency_cm-1": -38, "symmetry": "B1g", "relative_intensity": null, "raman_active": true, "kinetic_energy": "Mg 65%, N 28%"}, {"frequency_cm-1": 177, "symmetry": "B3g", "relative_intensity": null, "raman_active": true, "kinetic_energy": "Cr 90%", "motion": "shifts CrN₃ groups"}, {"frequency_cm-1": 185, "symmetry": "B3u (∥ a)", "relative_intensity": 2, "raman_active": false, "kinetic_energy": "Mg 82%"}, {"frequency_cm-1": 208, "symmetry": "B1u (∥ c)", "relative_intensity": 44, "raman_active": false, "kinetic_energy": "Cr 65%, Mg 23%", "motion": "bends CrN₃ groups"}, {"frequency_cm-1": 215, "symmetry": "Ag", "relative_intensity": null, "raman_active": true, "kinetic_energy": "Cr 50%, Mg 35%, N 15%", "motion": "shifts CrN₃ groups"}, {"frequency_cm-1": 223, "symmetry": "B1g", "relative_intensity": null, "raman_active": true, "kinetic_energy": "Cr 48%, Mg 34%, N 18%", "motion": "shifts CrN₃ groups"}, {"frequency_cm-1": 237, "symmetry": "B2g", "relative_intensity": null, "raman_active": true, "kinetic_energy": "Mg 73%, N 27%"}, {"frequency_cm-1": 242, "symmetry": "B2u (∥ b)", "relative_intensity": 26, "raman_active": false, "kinetic_energy": "Mg 81%"}, {"frequency_cm-1": 248, "symmetry": "B1g", "relative_intensity": null, "raman_active": true, "kinetic_energy": "Mg 58%, N 30%", "motion": "stretches Mg–N"}, {"frequency_cm-1": 255, "symmetry": "Ag", "relative_intensity": null, "raman_active": true, "kinetic_energy": "Mg 88%"}, {"frequency_cm-1": 255, "symmetry": "B3u (∥ a)", "relative_intensity": 69, "raman_active": false, "kinetic_energy": "Mg 55%, N 39%", "motion": "stretches Mg–N"}, {"frequency_cm-1": 263, "symmetry": "B2u (∥ b)", "relative_intensity": 18, "raman_active": false, "kinetic_energy": "Mg 80%"}, {"frequency_cm-1": 265, "symmetry": "B1g", "relative_intensity": null, "raman_active": true, "kinetic_energy": "Mg 93%"}, {"frequency_cm-1": 269, "symmetry": "B3g", "relative_intensity": null, "raman_active": true, "kinetic_energy": "Mg 71%, N 22%"}, {"frequency_cm-1": 277, "symmetry": "B1u (∥ c)", "relative_intensity": 5, "raman_active": false, "kinetic_energy": "Mg 77%, N 20%"}, {"frequency_cm-1": 296, "symmetry": "Au", "relative_intensity": null, "raman_active": false, "kinetic_energy": "Mg 84%, N 16%"}, {"frequency_cm-1": 300, "symmetry": "Ag", "relative_intensity": null, "raman_active": true, "kinetic_energy": "Mg 70%, N 18%"}, {"frequency_cm-1": 336, "symmetry": "B3u (∥ a)", "relative_intensity": 0, "raman_active": false, "kinetic_energy": "Mg 77%"}, {"frequency_cm-1": 345, "symmetry": "B2u (∥ b)", "relative_intensity": 7, "raman_active": false, "kinetic_energy": "N 74%, Mg 16%", "motion": "bends CrN₃ groups"}, {"frequency_cm-1": 356, "symmetry": "B2u (∥ b)", "relative_intensity": 8, "raman_active": false, "kinetic_energy": "Mg 78%"}, {"frequency_cm-1": 366, "symmetry": "B3g", "relative_intensity": null, "raman_active": true, "kinetic_energy": "Mg 88%"}, {"frequency_cm-1": 367, "symmetry": "B3u (∥ a)", "relative_intensity": 1, "raman_active": false, "kinetic_energy": "N 59%, Mg 29%", "motion": "stretches Mg–N"}, {"frequency_cm-1": 367, "symmetry": "Ag", "relative_intensity": null, "raman_active": true, "kinetic_energy": "Mg 96%"}, {"frequency_cm-1": 379, "symmetry": "B1g", "relative_intensity": null, "raman_active": true, "kinetic_energy": "N 53%, Mg 41%", "motion": "stretches Mg–N"}, {"frequency_cm-1": 418, "symmetry": "Ag", "relative_intensity": null, "raman_active": true, "kinetic_energy": "N 87%", "motion": "bends CrN₃ groups"}, {"frequency_cm-1": 426, "symmetry": "B1u (∥ c)", "relative_intensity": 38, "raman_active": false, "kinetic_energy": "N 64%, Mg 36%", "motion": "stretches Mg–N"}, {"frequency_cm-1": 440, "symmetry": "B2g", "relative_intensity": null, "raman_active": true, "kinetic_energy": "N 73%, Mg 27%", "motion": "turns CrN₃ groups"}, {"frequency_cm-1": 449, "symmetry": "B3g", "relative_intensity": null, "raman_active": true, "kinetic_energy": "N 75%, Mg 25%", "motion": "turns CrN₃ groups"}, {"frequency_cm-1": 456, "symmetry": "B1u (∥ c)", "relative_intensity": 0, "raman_active": false, "kinetic_energy": "N 79%, Mg 20%", "motion": "turns CrN₃ groups"}, {"frequency_cm-1": 469, "symmetry": "Au", "relative_intensity": null, "raman_active": false, "kinetic_energy": "N 84%, Mg 16%", "motion": "turns CrN₃ groups"}, {"frequency_cm-1": 489, "symmetry": "B3u (∥ a)", "relative_intensity": 100, "raman_active": false, "kinetic_energy": "N 81%", "motion": "bends CrN₃ groups"}, {"frequency_cm-1": 503, "symmetry": "B3g", "relative_intensity": null, "raman_active": true, "kinetic_energy": "N 92%", "motion": "stretches Mg–N"}, {"frequency_cm-1": 536, "symmetry": "B1g", "relative_intensity": null, "raman_active": true, "kinetic_energy": "N 94%", "motion": "bends CrN₃ groups"}, {"frequency_cm-1": 693, "symmetry": "B2u (∥ b)", "relative_intensity": 67, "raman_active": false, "kinetic_energy": "N 76%, Cr 23%", "motion": "stretches Cr–N antisymmetrically"}, {"frequency_cm-1": 724, "symmetry": "B1g", "relative_intensity": null, "raman_active": true, "kinetic_energy": "N 70%, Cr 27%", "motion": "stretches Cr–N antisymmetrically"}, {"frequency_cm-1": 738, "symmetry": "Ag", "relative_intensity": null, "raman_active": true, "kinetic_energy": "N 75%, Cr 25%", "motion": "stretches Cr–N antisymmetrically"}, {"frequency_cm-1": 815, "symmetry": "B3u (∥ a)", "relative_intensity": 80, "raman_active": false, "kinetic_energy": "N 77%, Cr 20%", "motion": "stretches Cr–N antisymmetrically"}, {"frequency_cm-1": 832, "symmetry": "B2u (∥ b)", "relative_intensity": 12, "raman_active": false, "kinetic_energy": "N 94%", "motion": "stretches Cr–N"}, {"frequency_cm-1": 846, "symmetry": "Ag", "relative_intensity": null, "raman_active": true, "kinetic_energy": "N 99%", "motion": "stretches Cr–N symmetrically"}]}}, "ground_state": {"method": "r²SCAN", "program": "dft", "energy_above_hull_meV_per_atom": 88, "magnetic_order": "antiferromagnetic"}, "notes_on_the_results": {"notes": ["Those differ slightly, which adds to the error of any difference between the runs, and can by itself fail a check.", "HSE06 gave no electronic permittivity. The response to a field didn't converge with the k-points of our usual mesh, and no finer one was run. So PBEsol stood in for HSE06, with a U of 2.8 eV on Cr. In our tests PBEsol+U's value was 8 to 34% above HSE06's in seven magnets, and 81% in one with a narrow gap, so it doesn't compare well with another crystal's in HSE06.", "The second strongest line, at 815 cm⁻¹, is 80% as strong as the strongest, so a small error could make them change places. No line or strength counts as a value, since the structure is unstable.", "The Born charges, as means over directions and each element's atoms, are 2.34 for Mg, 0.29 for Cr and −2.44 for N. A line's dipole needn't follow from the mean Born charges, since their principal values run from 1.39 to 2.99 for Mg, from −5.46 to 4.79 for Cr and from −4.38 to −0.65 for N.", "An imaginary frequency means that in r²SCAN the crystal would distort along that vibration. Moving the atoms along the vibration at 38i cm⁻¹ would lower the space group to P2_1/m.", "The remaining notes are on the crystal's structure and ground state.", "Learned potentials relaxed some other structures of this formula and put them higher, and DFT didn't calculate them, so one may still be lower.", "Without a U, the gap in r²SCAN of a compound with moments on an open d shell can be several times too narrow."]}, "run_times": {"this_property": ["r²SCAN finite-difference Γ-point phonons with their ground state (28 atoms, 120 k-points, spin-polarised): 19 min on 16 vCPUs (Intel Xeon).", "r²SCAN single point with Berry-phase polarisation, 18 runs (28 atoms, 180 k-points, spin-polarised): 28 s to 2.0 min each on 16 vCPUs, summing to 22 min.", "HSE06 single point (28 atoms, 45 k-points, spin-polarised): 1.7 min on 16 vCPUs (Intel Xeon).", "HSE06 DFPT permittivity and Born charges with their ground state (28 atoms, 45 k-points, spin-polarised): 1.8 h on 32 vCPUs (Intel Xeon).", "PBEsol+U single point, 2 runs (28 atoms, 36 k-points, spin-polarised): 15 to 16 s each on 4 vCPUs (Intel Xeon).", "PBEsol+U single point (28 atoms, 120 k-points, spin-polarised): 19 s on 16 vCPUs (Intel Xeon).", "PBEsol+U search for the lowest filling of the orbitals (28 atoms, 8 k-points, spin-polarised, light settings): 64 s on 4 vCPUs (Intel Xeon).", "PBEsol+U single point with band energies, 2 runs (28 atoms, 120 k-points, spin-polarised): 16 s (bands at 8 k-points) and 49 s (bands at 103 k-points) on 16 vCPUs (Intel Xeon).", "PBEsol+U DFPT permittivity and Born charges with their ground state (28 atoms, 72 k-points, 192-point k-mesh for the field's response in a reduced basis, spin-polarised): 7.3 min on 16 vCPUs (AMD EPYC).", "PBEsol+U DFPT permittivity and Born charges with their ground state (28 atoms, 270 k-points, further k-points of its own for the field's response, spin-polarised): 11 min on 16 vCPUs (Intel Xeon).", "Together these used 74 vCPU-hours."]}}